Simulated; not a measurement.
{"formula": "Zr6ZnO", "space_group": "P-1", "property": "plasma frequency and Fermi velocity", "method": {"name": "r²SCAN", "program": "The DFT code and BoltzTraP2 26.3.1", "known_error": "In our tests on 28 metals, its plasma frequencies missed the measured ones by 13% in the median and were mostly too high, most of all in the magnets Fe and FeSn, at 1.7 and 2.6 times the measured."}, "notes": ["BoltzTraP2 interpolated the bands from 1891 irreducible k-points. The sums over the Fermi surface are at 300 K, without spin–orbit coupling. The plasma frequency is Drude's, unscreened. All electrons are taken to have one mean free path λ, which isn't calculated. Correlations that make electrons heavier are left out."], "structure": {"cell": {"a": 5.079, "b": 5.748, "c": 5.923, "alpha": 81.08, "beta": 66.61, "gamma": 89.2}, "sites": [["Zr", "2i", 0.0962, 0.6279, 0.7537], ["Zr", "2i", 0.2637, 0.1718, 0.4845], ["Zr", "2i", 0.4304, 0.7156, 0.1502], ["Zn", "1a", 0, 0, 0], ["O", "1h", 0.5, 0.5, 0.5]], "relaxed_in": "r²SCAN", "starting_structure": "a calculated one from the Alexandria database"}, "values": {"plasma_frequency_eV": 2.35, "rms_fermi_velocity_1e5_m_per_s": 2.63, "resistivity_times_mean_free_path_1e-16_ohm_m2": 25.1, "lowest_plasma_frequency_eV": 2.02, "highest_plasma_frequency_eV": 2.55, "resistivity_times_mean_free_path_along_best_axis_1e-16_ohm_m2": 21.4, "resistivity_times_mean_free_path_along_worst_axis_1e-16_ohm_m2": 32.1}, "ground_state": {"method": "r²SCAN", "program": "dft", "energy_above_hull_meV_per_atom": 80, "magnetic_order": "none"}, "notes_on_the_results": {"notes": ["The plasma frequency is 2.55 eV at 22° from the normal to the bc plane, 2.45 at 18° from c and 2.02 at 18° from b, with a root mean square of 2.35. On their own k-mesh, these sums have 0.60 states per eV and atom at the Fermi level.", "The resistivity times λ is 21.4 × 10⁻¹⁶ Ω m² at 19° from the normal to the bc plane, 24.0 at 17° from c and 32.1 at 21° from b, with a harmonic mean of 25.1."]}, "run_times": {"this_property": ["r²SCAN single point with band energies, 5 runs (8 atoms, 336 k-points): from 13 s (bands at 253 k-points) to 36 s (bands at 1,891 k-points) on 16 vCPUs (AMD EPYC), summing to 96 s.", "BoltzTraP2, band interpolation and Boltzmann transport, 3 runs (8 atoms, 6 bands): from 3 s (253 irreducible k-points) to 12 s (1,891 irreducible k-points) on 4 vCPUs (AMD EPYC), summing to 20 s.", "Together these used 27 vCPU-minutes."]}}